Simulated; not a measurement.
{"formula": "C20H26Cl4F2N8P4", "space_group": "P-1", "property": "relaxed structure and formation energy", "method": {"name": "r²SCAN+rVV10", "program": "dft", "known_error": "On molecular and organic crystals with hydrogen in our tests, none with a Hubbard U, it put 14 formation energies 0.1 eV per atom below their measured enthalpies, and made volumes 5% too small, on average. Its competing phases and elements may have used any of our builds. Put on one zero, their energies agreed within 0.13 meV per atom in nine of ten, but about one magnetic run in fifty ended in another state."}, "notes": ["The hull is built from a list of measured and predicted phases of these elements, in the same method. Most of those were relaxed by a learned potential and then loosely by DFT, which in a few left the potential's cell as it was.", "The formation energy leaves out zero-point energy, which matters with so much hydrogen.", "The cohesive energy is relative to free atoms, and not to free molecules.", "An organic compound can lie far above the hull and still keep, since its bonds change only over high barriers.", "The groups are judged by their atoms' distances, and leave out bonds to metals.", "A label such as C1 counts that element's sites, in the structure's order.", "The formation energy is relative to graphite, H₂ molecules, black P (measured enthalpies usually start from red P or else from white P, which lies higher), N₂ molecules, Cl₂ molecules and F₂ molecules.", "Our list of phases has no other structure of this formula, so none was compared.", "In a crystal of molecules, the gap in r²SCAN+rVV10 was typically 35 to 45% narrower than by G₀W₀ in our tests."], "values": {"formation_energy_eV_per_atom": -0.257, "energy_above_hull_meV_per_atom": 226, "cohesive_energy_eV_per_atom": 4.55, "band_gap_eV": 3.8, "gap_is_direct": false, "least_direct_gap_eV": 3.83, "density_g_per_cm3": 1.72, "volume_Å3_per_atom": 10.3, "magnetic_order": "none", "covalent_groups_of_non_metals_per_formula_unit": {"C20H26Cl4F2N8P4": 1}, "dimensions_of_bonding": 0, "is_polar": false, "nearest_neighbours_Å": {"C–H": 1.08, "C–F": 1.36, "C–C": 1.38, "C–N": 1.45, "P–N": 1.55, "P–Cl": 2.04}, "neighbours": {"C1, C2 and C9": "2 H at 1.09 to 1.10 Å (106 to 109° apart), 1 N at 1.45 to 1.47 Å and 1 C at 1.51 to 1.52 Å (N–C–C 105 to 116°)", "C3": "3 H (2 at 1.09 and 1 at 1.10 Å) and 1 N at 1.45 Å", "C4, C5, C8 and C10": "1 H at 1.08 to 1.09 Å and 2 C at 1.38 to 1.40 Å (C–C–C 118 to 121°)", "C6": "1 F at 1.36 Å and 2 C at 1.38 Å", "C7": "3 C (1 at 1.39, 1 at 1.40 and 1 at 1.51 Å)", "H1, H2, H3, H4, H5, H6, H7, H8, H9, H10, H11, H12 and H13": "1 C at 1.08 to 1.10 Å", "P1": "4 N at 1.59 to 1.66 Å", "P2": "2 N at 1.55 and 1.57 Å (122° apart) and 2 Cl at 2.04 and 2.05 Å", "N1 and N2": "2 C at 1.45 to 1.47 Å (117 to 121° apart) and 1 P at 1.64 to 1.66 Å", "N3 and N4": "2 P at 1.55 to 1.61 Å (128 to 145° apart)", "Cl1 and Cl2": "1 P at 2.04 to 2.05 Å", "F": "1 C at 1.36 Å"}, "lowest_mixture_of_other_formulas": [{"formula": "NH4Cl", "space_group": "P-43m", "share_of_atoms": 0.375, "formation_energy_eV_per_atom": -0.706, "structure_is_from": "the Materials Project"}, {"formula": "C", "share_of_atoms": 0.285}, {"formula": "CH4", "space_group": "I-43m", "share_of_atoms": 0.137, "formation_energy_eV_per_atom": -0.258, "structure_is_from": "the Materials Project"}, {"formula": "PN2H", "space_group": "P2_12_12_1", "share_of_atoms": 0.113, "formation_energy_eV_per_atom": -0.521, "structure_is_from": "the Materials Project"}, {"formula": "PNH3F5", "space_group": "P2_1/c", "share_of_atoms": 0.062, "formation_energy_eV_per_atom": -1.989, "structure_is_from": "the Materials Project"}, {"formula": "P", "share_of_atoms": 0.028}], "energy_above_that_mixture_meV_per_atom": 226}, "structure": {"cell": {"a": 8.459, "b": 9.108, "c": 9.359, "alpha": 74.62, "beta": 71.58, "gamma": 87.51}, "sites": [["C", "2i", 0.0749, 0.2441, 0.264], ["C", "2i", 0.1223, 0.3805, 0.1205], ["C", "2i", 0.149, 0.9728, 0.3276], ["C", "2i", 0.1783, 0.4316, 0.5974], ["C", "2i", 0.2199, 0.4031, 0.7345], ["C", "2i", 0.2516, 0.5584, 0.4782], ["C", "2i", 0.3299, 0.5011, 0.7519], ["C", "2i", 0.361, 0.659, 0.4908], ["C", "2i", 0.3876, 0.4689, 0.8942], ["C", "2i", 0.3985, 0.63, 0.6295], ["H", "2i", 0.0601, 0.7781, 0.6885], ["H", "2i", 0.0197, 0.9295, 0.3826], ["H", "2i", 0.0351, 0.3867, 0.0543], ["H", "2i", 0.0926, 0.356, 0.583], ["H", "2i", 0.1206, 0.2639, 0.3556], ["H", "2i", 0.1213, 0.487, 0.1533], ["H", "2i", 0.1692, 0.301, 0.8271], ["H", "2i", 0.2002, -0.0132, 0.4177], ["H", "2i", 0.2194, 0.8877, 0.2736], ["H", "2i", 0.4186, 0.7551, 0.3929], ["H", "2i", 0.3917, 0.5754, 0.9263], ["H", "2i", 0.4844, 0.707, 0.6423], ["H", "2i", 0.4832, 0.5665, 0.1384], ["P", "2i", 0.3383, 0.1744, 0.0733], ["P", "2i", 0.3643, 0.9571, 0.8773], ["N", "2i", 0.1564, 0.1148, 0.2093], ["N", "2i", 0.2912, 0.3536, 0.0297], ["N", "2i", 0.3768, 0.1028, 0.9288], ["N", "2i", 0.4898, 0.155, 0.1452], ["Cl", "2i", 0.1485, 0.8315, 0.013], ["Cl", "2i", 0.3198, 0.023, 0.668], ["F", "2i", 0.2172, 0.5847, 0.3413]], "relaxed_in": "r²SCAN+rVV10", "before_relaxation": {"source": "a measured one from the Crystallography Open Database", "space_group": "P-1", "cell": {"a": 8.589, "b": 9.251, "c": 9.592, "alpha": 75.38, "beta": 71.15, "gamma": 87.87}, "sites": [["C", "2i", 0.0845, 0.2481, 0.2563], ["C", "2i", 0.1323, 0.3788, 0.1159], ["C", "2i", 0.1545, 0.9809, 0.3216], ["C", "2i", 0.1823, 0.4272, 0.6041], ["C", "2i", 0.2266, 0.3964, 0.7353], ["C", "2i", 0.2479, 0.5543, 0.4932], ["C", "2i", 0.3336, 0.4936, 0.7544], ["C", "2i", 0.3535, 0.6547, 0.5068], ["C", "2i", 0.3941, 0.4606, 0.8902], ["C", "2i", 0.3947, 0.6237, 0.6386], ["H", "2i", 0.0341, 0.7697, 0.7032], ["H", "2i", 0.043, 0.9403, 0.3633], ["H", "2i", 0.0551, 0.3845, 0.0602], ["H", "2i", 0.1097, 0.3628, 0.5922], ["H", "2i", 0.123, 0.2674, 0.3348], ["H", "2i", 0.1339, 0.4722, 0.1441], ["H", "2i", 0.1841, 0.3097, 0.8115], ["H", "2i", 0.1884, 0.0013, 0.4011], ["H", "2i", 0.2253, 0.91, 0.2776], ["H", "2i", 0.3956, 0.7407, 0.4295], ["H", "2i", 0.3986, 0.5532, 0.9191], ["H", "2i", 0.4646, 0.6906, 0.6505], ["H", "2i", 0.4942, 0.5723, 0.1412], ["P", "2i", 0.3428, 0.1741, 0.0689], ["P", "2i", 0.3641, 0.9527, 0.8837], ["N", "2i", 0.1648, 0.1187, 0.2047], ["N", "2i", 0.2972, 0.3492, 0.0239], ["N", "2i", 0.3747, 0.0981, 0.9316], ["N", "2i", 0.4951, 0.1595, 0.1329], ["Cl", "2i", 0.1498, 0.834, 0.0118], ["Cl", "2i", 0.3284, 0.0122, 0.6788], ["F", "2i", 0.2086, 0.5837, 0.3613]]}}, "measured": ["Measured at 173 K: a = 8.589 Å, b = 9.251 Å, c = 9.592 Å, α = 75.38°, β = 71.15° and γ = 87.87° (Elmas et al., New J. Chem., 2017; COD 7056206). The relaxed volume is 5.5% smaller. In the measured cell, the relaxed fractional coordinates put every atom but H within 0.18 Å of its measured place, and every H within 0.34 Å. A measured place of H is often rough, above all where it was found with X-rays, which hardly see H and put it too near the atom that it is bonded to."], "notes_on_the_results": {"notes": ["DFT reaches this structure both by itself and after a learned potential has taken the relaxation's first steps. No distortion of lower symmetry was looked for, except any that an order of spins or orbitals brings, so the crystal may be unstable against one.", "Its volume ends 5% smaller than in the measured structure from which it began. The calculation leaves out thermal and zero-point expansion.", "Through its 4 N, P1 shares corners with 2 P (P–N–P 128 to 145°). Through its 2 N and 2 Cl, P2 shares corners with 2 P (P–N–P 128 to 145°). That count leaves out C and F.", "The strongest bonds, judged by their lengths, form separate C₂₀H₂₆P₄N₈Cl₄F₂ groups, and the shortest contact between those is H–H at 2.19 Å. Between atoms other than H it is C–F at 3.21 Å.", "No moments survive from a start with parallel spins.", "The band gap is indirect, from the zone-boundary point k = (0, 0.5, 0.5) to Γ. The least direct gap lies at a point near k = (0.29, −0.28, 0.04). Here k is in the reciprocal axes of the conventional cell."]}, "run_times": {"relaxation_and_ground_state": ["The learned potential PET-MAD, first guess at the structure, which DFT may not use (64 atoms): 26 s on 4 vCPUs (Intel Xeon).", "r²SCAN+rVV10 single point, 2 runs (64 atoms, 18 k-points, spin-polarised): 19 to 20 s each on 16 vCPUs (AMD EPYC).", "r²SCAN+rVV10 relaxation, 3 runs (64 atoms): from 28 s (12 k-points, 12 steps) to 44 s (64 k-points, 2 steps) on 16 vCPUs, summing to 1.9 min.", "r²SCAN+rVV10 single point with band energies, 2 runs (64 atoms, 18 k-points): 31 s (bands at 76 k-points) and 33 s (bands at 46 k-points) on 16 vCPUs.", "Together these used 60 vCPU-minutes."]}}